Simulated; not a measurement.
{"formula": "Rb2TlZrOF5", "space_group": "I4mm", "property": "effective masses", "method": {"name": "r²SCAN without spin–orbit coupling or phonons, as the bare bands' conductivity masses, averaged over each edge's carriers at 300 K", "program": "The DFT code and BoltzTraP2 26.3.1", "known_error": "Without spin–orbit coupling, masses in compounds of Tl, Pb, Bi, Po or At can be far off, and in our tests on two lead chalcogenides were about four times the measured ones or more."}, "notes": ["A carrier's mass is the harmonic mean over directions.", "The distance to the next band is the least at one k-point, among the states within 0.1 eV of the edge.", "Spin–orbit coupling on its heavy atoms can change the masses markedly.", "Coordinates of k are in the reciprocal axes of the conventional cell.", "The remaining notes are on the crystal's structure and ground state.", "The gap of a halide in r²SCAN is typically 25 to 35% too narrow, by our tests.", "With spin–orbit coupling a gap in r²SCAN is usually too narrow, so it needn't be nearer the real one than the gap without."], "caution": "Some of these results are doubtful; see the notes after them.", "values": {"electron_mass_mₑ": 1.8, "electron_masses_by_direction_mₑ": {"in the ab plane": 1.4, "along c": 3.7}, "electron_density_of_states_mass_mₑ": 7.3, "effective_density_of_conduction_states_at_300_K_per_cm3": 4.9e+20, "conduction_bottom_at": "near k = (0.38, 0, 0.02)", "distance_to_the_next_conduction_band_eV": 0.18, "hole_mass_mₑ": 1.0, "hole_masses_by_direction_mₑ": {"in the ab plane": 7.7, "along c": 0.37}, "hole_density_of_states_mass_mₑ": 5.0, "effective_density_of_valence_states_at_300_K_per_cm3": 2.8e+20, "valence_top_at": "zone-boundary point k = (0.5, 0, 0.5)", "distance_to_the_next_valence_band_eV": 1.08}, "structure": {"cell": {"a": 6.629, "c": 9.349}, "sites": [["Rb", "4b", 0, 0.5, 0], ["Tl", "2a", 0, 0, 0.223], ["Zr", "2a", 0, 0, 0.7501], ["O", "2a", 0, 0, 0.952], ["F", "2a", 0, 0, 0.5197], ["F", "8c", 0.2175, 0.2175, 0.721]], "relaxed_in": "r²SCAN", "starting_structure": "a calculated one from the Alexandria database"}, "ground_state": {"method": "r²SCAN", "program": "dft", "energy_above_hull_meV_per_atom": 74, "magnetic_order": "none"}, "notes_on_the_results": {"notes": ["HSE06 puts the conduction bottom near k = (0.26, 0.26, 0), so the electrons' masses may differ from these."]}, "run_times": {"this_property": ["r²SCAN single point with band energies, 2 runs (10 atoms, 75 k-points): 6 s (bands at 1 k-point) and 28 s (bands at 40 k-points) on 4 vCPUs (Intel Xeon).", "r²SCAN single point with band energies, 5 runs (10 atoms, 75 k-points): from 6 s (bands at 231 k-points) to 45 s (bands at 320 k-points) on 16 vCPUs, summing to 1.7 min.", "BoltzTraP2, band interpolation and Boltzmann transport (10 atoms, 3 bands, 732 irreducible k-points): 28 s on 4 vCPUs (AMD EPYC).", "Together these used 31 vCPU-minutes."]}}